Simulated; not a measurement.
{"formula": "NbRu4Sn3", "space_group": "I4/mmm", "property": "magnetic moments under pressure", "method": {"name": "r²SCAN, from cells of slightly less and more volume with the shape and atoms relaxed, at 0 K", "program": "dft", "known_error": "In our tests of r²SCAN on three strongly magnetic metals, the net moment's fall with pressure was within 12% of the measured one in two of them, but three times too small in YFe₂, and in 29 crystals whose d ln m/d ln V was 1 or more, another meta-GGA found no magnetic order in half, and typically differed by a factor of two in the rest."}, "notes": ["The values leave out spin–orbit coupling."], "caution": "Some of these results are doubtful; see the notes after them.", "values": {"log_moment_slope_with_log_volume": null, "hydrostatic_bulk_modulus_GPa": 209}, "structure": {"cell": {"a": 4.559, "c": 12.542}, "sites": [["Nb", "2a", 0, 0, 0], ["Ru", "8g", 0, 0.5, 0.1233], ["Sn", "2b", 0, 0, 0.5], ["Sn", "4e", 0, 0, 0.2474]], "relaxed_in": "r²SCAN", "starting_structure": "a calculated one from the Alexandria database"}, "ground_state": {"method": "r²SCAN", "program": "dft", "energy_above_hull_meV_per_atom": 58, "magnetic_order": "ferromagnetic", "kind_of_order_is_decided_in_this_method": false}, "notes_on_the_results": {"notes": ["With 2% less and more volume (steps of 0.02 in ln V), and the shape and atoms relaxed, in the same magnetic order, the pressure changes by +4.37 and −3.98 GPa, which is a bulk modulus of 209 GPa. Each 1% of volume changes a by 0.33% and c by 0.34%.", "The integral of the spin density's size, which is 0.14 μB per atom, changes by +0.06% when squeezed and by +0.60% when stretched. Those make no single slope, as where the spin state changes. The squeezed side alone gives a d ln m/d ln V of −0.03 and the stretched side 0.30, and neither counts as a result.", "The remaining notes are on the crystal's structure and ground state.", "The magnetic order is undecided, since the lowest states are too close to rank with confidence. DFT often gives a metal weak moments that the real one lacks, so this one's may not be real.", "A distortion to a lower symmetry strains the crystal by up to 2.6%, which is averaged out in the structure that is given."]}, "run_times": {"this_property": ["r²SCAN relaxation in a fixed cell, 8 runs (16 atoms, 320 k-points, spin-polarised): from 37 s to 80 s (both of those: 2 steps) on 16 vCPUs (Intel Xeon), summing to 7.3 min."]}}